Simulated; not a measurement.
{"formula": "CoPd3", "space_group": "I4/mmm", "property": "optical response and colour of a metal", "method": {"name": "r²SCAN", "program": "dft", "known_error": "In our tests on 21 metals, its reflectance near 633 nm missed the measured one by 4 percentage points in the median, but by 19 to 28 in copper, TiN and AuAl₂, and in an earlier test by 38 in VN."}, "notes": ["The spectrum is that of independent particles, without local fields or spin–orbit coupling. The free electrons' damping isn't calculated, but taken as 0.1 eV. The transitions between bands are smeared by 0.1 eV, and their lifetimes, which would smooth peaks and dips, are left out.", "A reflectance is a flat surface's at normal incidence, and the colour is that of its mirror reflection in daylight. They and ε are means over polarisations. The film is free-standing and has that mean ε, and the sunlight is AM1.5G. The sphere is far smaller than the wavelength, and a value for a range is a mean over photon energy.", "These are the figures of the magnetic order that is given, and can change much with that order. The plasma energy and colour can be far off if the moments are false.", "The lowest plasmon is taken as the first energy at which ε₁ rises through zero with an ε₂ under 2, or under 5 if that zero is sharp. The strongest peak of energy loss can lie far higher.", "The remaining notes are on the crystal's structure and ground state.", "r²SCAN puts the magnetic metals Cr, Fe and Co too low in energy beside many of their compounds, so one that has been made can seem unstable, most of all where that element is among its competing phases.", "r²SCAN can give a metal moments that are too large, or that the real one lacks, and can choose the wrong order."], "caution": "The crystal's structure or ground state is in some doubt; see the notes after the results.", "values": {"unscreened_plasma_energy_of_free_electrons_eV": 5.56, "least_unscreened_plasma_energy_over_polarisations_eV": 4.78, "polarisation_of_plasmon_and_onset": "across c", "lowest_plasmon_eV": 7.7, "interband_onset_eV": null, "reflectance_percent": {"450 nm": 65, "550 nm": 68, "633 nm": 69, "650 nm": 69}, "permittivity_at_633_nm": {"ε1": -14, "ε2": 24}, "interband_ε2": {"0.5 eV": 73, "0.75 eV": 59, "1 eV": 46, "1.25 eV": 38, "1.5 eV": 32, "2 eV": 23, "3 eV": 11, "5 eV": 5.0}, "plasmonic_quality_−ε1/ε2_at_633_nm": 0.57, "colour_CIELAB": {"L*": 86, "a*": 0, "b*": 2, "C*": 2}, "sunlight_absorbed_by_an_opaque_piece_percent": 29, "daylight_through_a_10_nm_film_percent": 19, "width_of_hyperbolic_range_eV": 0.0, "absorption_of_a_small_sphere_in_water_um2_per_um3": {"400 to 700 nm": 14, "700 to 1350 nm": 3.4}, "mean_interband_ε2_from_800_to_2500_nm": 48}, "structure": {"cell": {"a": 3.826, "c": 15.589}, "sites": [["Co", "4e", 0, 0, 0.1263], ["Pd", "4c", 0, 0.5, 0], ["Pd", "4d", 0, 0.5, 0.25], ["Pd", "4e", 0, 0, 0.3757]], "relaxed_in": "r²SCAN", "starting_structure": "a calculated one from the Alexandria database"}, "ground_state": {"method": "r²SCAN", "program": "dft", "energy_above_hull_meV_per_atom": 37, "magnetic_order": "ferromagnetic"}, "notes_on_the_results": {"notes": ["The free electrons' plasma energy is 5.56 eV (5.9 across c and 4.8 along c). The plasmon is given for light polarised across c, where the crystal conducts best. With the transitions between bands, the lowest plasmon lies at 7.70 eV, where that polarisation's ε₁ rises through zero and ε₂, with the free electrons' part, is 1.9.", "For light polarised across c, the ε₂ of the transitions between bands is already over 1 at 0.3 eV, the lowest energy that is looked at, so no onset is given. A clear window, in which it stays under 1 just above the plasmon, is looked for only where the plasmon lies under 5 eV.", "At 633 nm, depending on the polarisation, it reflects 68% across c and 70% along c, a contrast of 2 points.", "The absorption of a small sphere of it in water has no strong, clear peak between 0.5 and 5 eV, but rises to 102 μm² per μm³ by 5 eV. The sphere's plasmon needs ε₁ near −3.5 and a small ε₂.", "The remaining notes are on the crystal's structure and ground state.", "Another structure of this formula, one from Alexandria in space group P4/mmm, lies 33 meV per atom below the crystal."]}, "run_times": {"this_property": ["r²SCAN single point with independent-particle optics (8 atoms, 784 k-points, 392-point k-mesh for the optics, 151 bands, k·p interpolation between the k-points, spin-polarised): 2.6 min on 4 vCPUs (AMD EPYC)."]}}